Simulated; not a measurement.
{"material": "amorphous SiO₂/largely crystalline HfO₂ with an oxide layer of 75% In and 25% Lu", "family": "dipole layers between amorphous silica and largely crystalline hafnia", "design": {"dopant": "In", "codopant": "Lu", "share": 25}, "added_cations_1e14_per_cm2": {"In": 5.44, "Lu": 1.81}, "method": "Learned potentials made this structure. NEP89 quenched the two films, and PET-MAD relaxed them, and then, with every mass set to 25 u, melted the middle of the stack at 5000 K, held it at 3200 K for 4.5 ps, cooled it to 1400 K in 9 ps and then to 100 K, and relaxed it. r²SCAN at 500 eV (PAW, Γ point, dipole correction) then relaxed it for up to 12 steps, towards 0.12 eV/Å. Atoms tagged 0 stayed where the potentials put them, and those tagged 2 moved as one body. The undoped stacks' and crystalline oxides' values were calculated beforehand in the DFT code, with the same PAW files. A threshold shift is the vacuum step of a blank, which is the same stack with a layer of HfO₂, less this stack's.", "check_against_measurements": "This method missed its check: for six elements, differences between mean shifts were 0.32 V off, where 0.25 was allowed and predicting no change gives 0.44. That supports a large change's direction, and not its size. The other quantities are unchecked. No measured shift was compared for In. No measured shift was compared for Lu.", "limits": "There is no silicon channel, gate metal or fixed charge, and the layer was put at the interface by hand. The potentials have no explicit long-range electrostatics. PET-MAD's energies favour large dipoles more than r²SCAN's do, so it probably exaggerates differences between layers. The slab's free faces can set its gap. The melt's height is fixed by an assumed volume for each oxide, which the added thickness mostly repeats.", "note": "This is one small glass. Its step scatters from glass to glass by 0.6 to 1.2 V, depending on the layer, so only the mean of many is a prediction. A state's shares are as the DFT code divides it among the atoms, and another division would give other shares.", "zero_of_the_shifts": "The blank only adds HfO₂ to HfO₂, which should shift nothing, yet its vacuum step lies 0.26 ± 0.05 V from that of the stack with no layer, for an unknown cause. So the zero of these shifts is unsure by about that much, and those from the blank were mostly more negative than the measured ones. This layer's mean shift is negative from the blank and positive from the stack with no layer, so the calculation doesn't show which way it moves a threshold.", "threshold_shift_of_all_cells_V": {"mean": -0.205, "standard_error": 0.072, "cells": 127, "mean_from_the_stack_with_no_layer": 0.057}, "r2SCAN": {"vacuum_step_hafnia_less_silica_eV": -0.879, "slab_gap_eV": 3.223, "highest_filled_state_shares": {"O": 0.95, "Si": 0.04, "Hf": 0.0, "In": 0.01, "Lu": 0.0}, "lowest_empty_state_shares": {"O": 0.56, "Si": 0.03, "Hf": 0.08, "In": 0.31, "Lu": 0.02}, "threshold_shift_V": -0.744, "largest_force_left_eV_per_angstrom": 0.063, "dopants": {"In": {"effective_coordination_number": 5.03, "oxygen_bond_angstrom": 2.168, "share_of_its_oxygens_on_Si": 0.5, "share_of_its_oxygens_on_Hf": 0.64}, "Lu": {"effective_coordination_number": 5.0, "oxygen_bond_angstrom": 2.21, "share_of_its_oxygens_on_Si": 0.4, "share_of_its_oxygens_on_Hf": 0.7}}, "Si_O_Si_bridges": 37, "oxygens_on_one_Si": 22, "O_O_bonds": 0}, "structure_from_the_learned_potentials": {"cell_angstrom": [10.5, 10.5, 29.0], "elements": "O Si O Si O O O Si Si Si Si O O O O O O O Si O O O O O O O O Si Si O O O Si Si Si Si O O O O O Si O Si Si O O Si O O O Si Si Si O O Si O O O O O O O O O O Si Si O O Si O O O O Hf O Hf O Hf O O O O O O O Hf O O O O Hf O Hf Hf Hf Hf Hf O O O O O O O O Hf Hf O O O O O O O O Hf Hf O O Hf O Hf O O Hf O Hf O Hf O O Hf O Hf O Hf Hf O Hf O O In In O O O O O O In Lu In O O In O O In O O Lu", "tags": "11100011011101111000110011011101001011001111000111100000000100000100000112211211111112122112122122112222121111211122211212222222211211212212112211111111111111111111", "positions_angstrom": [[5.348, 3.212, 12.197], [2.853, 5.34, 18.153], [6.132, 2.633, 9.725], [8.991, 2.382, 6.515], [5.299, 9.043, 7.414], [9.316, 6.219, 5.429], [1.755, 0.348, 10.653], [8.489, 0.951, 11.841], [4.609, 7.704, 7.997], [4.751, 5.985, 13.435], [4.894, 3.139, 10.671], [4.29, 10.244, 12.625], [9.418, 9.768, 7.776], [8.621, 2.4, 12.607], [6.99, 5.792, 10.008], [5.064, 6.133, 11.865], [4.281, 4.565, 10.062], [3.86, 3.095, 8.302], [1.38, 1.75, 6.874], [6.755, 5.609, 5.422], [0.137, 4.118, 11.876], [4.828, 7.509, 9.598], [10.026, 8.776, 5.428], [5.055, 3.831, 6.163], [3.324, 5.194, 13.654], [8.372, 1.282, 10.256], [8.08, 2.36, 7.869], [5.943, 6.91, 10.707], [0.597, 5.082, 10.663], [9.916, 1.793, 15.126], [10.437, 7.407, 7.627], [7.256, 0.308, 12.584], [5.292, 5.45, 6.095], [2.692, 6.386, 6.446], [2.785, 1.097, 9.569], [8.342, 5.941, 9.055], [9.261, 6.793, 15.386], [9.726, 5.486, 9.798], [0.071, 2.704, 6.787], [8.96, 0.892, 5.81], [1.734, 4.35, 9.703], [8.569, 8.306, 15.648], [1.262, 6.439, 11.259], [0.548, 9.749, 11.121], [9.948, 10.167, 6.278], [8.339, 5.241, 7.614], [8.464, 3.611, 5.596], [7.308, 1.683, 9.127], [9.939, 0.142, 11.905], [1.507, 9.115, 12.276], [3.577, 2.05, 10.655], [4.161, 2.634, 6.78], [5.199, 0.071, 7.929], [8.218, 5.172, 5.995], [0.951, 0.298, 6.276], [2.693, 2.35, 6.108], [10.4, 7.28, 5.996], [2.547, 5.174, 7.539], [3.906, 0.121, 8.907], [10.437, 8.832, 9.962], [8.208, 7.57, 8.896], [5.4, 6.366, 7.462], [3.919, 6.022, 5.412], [6.625, 0.3, 8.637], [1.715, 1.569, 8.437], [2.456, 5.26, 16.552], [4.995, 1.237, 6.803], [9.597, 8.398, 8.626], [3.162, 4.442, 8.867], [3.12, 7.67, 7.34], [1.366, 6.71, 5.594], [5.272, 1.298, 15.824], [1.811, 2.279, 16.27], [1.884, 9.709, 23.584], [1.885, 6.212, 23.588], [8.238, 9.491, 19.432], [0.63, 0.326, 15.859], [1.883, 2.709, 23.584], [4.408, 1.014, 19.428], [3.156, 9.527, 19.432], [1.245, 2.592, 18.117], [5.044, 8.469, 17.454], [2.175, 10.368, 14.606], [4.3, 4.676, 18.277], [2.742, 1.87, 19.114], [4.289, 4.462, 21.575], [5.109, 10.312, 15.198], [9.539, 4.467, 21.573], [3.035, 7.96, 23.16], [5.636, 9.789, 19.85], [0.3, 9.648, 19.885], [9.543, 7.959, 21.575], [9.668, 9.478, 15.564], [3.032, 0.96, 23.157], [6.81, 0.962, 21.771], [9.934, 4.641, 19.44], [0.449, 9.71, 22.055], [5.7, 6.211, 22.059], [4.576, 8.052, 19.353], [1.518, 8.582, 18.689], [9.536, 0.966, 21.572], [1.564, 4.462, 21.77], [9.576, 9.714, 23.523], [9.574, 2.714, 23.524], [5.93, 5.222, 14.248], [9.577, 6.211, 23.53], [6.65, 8.113, 11.476], [0.74, 4.602, 14.737], [2.607, 0.483, 12.786], [0.688, 6.303, 15.934], [6.814, 4.463, 21.769], [0.174, 6.403, 19.99], [10.423, 2.62, 19.88], [5.646, 6.358, 19.885], [4.286, 0.961, 21.574], [7.136, 6.211, 23.587], [4.326, 9.712, 23.532], [1.747, 7.521, 14.867], [2.648, 3.586, 14.901], [8.281, 0.962, 23.156], [5.205, 0.99, 17.471], [4.326, 6.209, 23.528], [8.286, 7.96, 23.159], [1.569, 7.961, 21.768], [3.032, 4.459, 23.158], [7.133, 2.713, 23.586], [6.816, 7.96, 21.77], [5.696, 2.712, 22.058], [7.135, 9.71, 23.585], [9.418, 0.642, 19.425], [7.944, 8.134, 17.18], [5.697, 9.71, 22.059], [8.151, 5.55, 19.277], [8.004, 1.185, 18.04], [0.446, 2.712, 22.055], [6.952, 4.299, 17.236], [8.284, 4.462, 23.158], [1.56, 0.961, 21.768], [10.232, 3.248, 13.622], [0.448, 6.212, 22.059], [1.784, 2.404, 13.484], [6.118, 4.533, 19.053], [4.291, 7.967, 21.577], [4.323, 2.711, 23.527], [8.413, 2.658, 16.531], [8.908, 7.567, 19.408], [8.415, 4.053, 14.683], [1.635, 4.512, 18.85], [0.304, 7.28, 17.626], [6.745, 1.899, 15.378], [1.923, 9.463, 16.988], [9.922, 3.818, 17.564], [6.798, 3.063, 13.591], [3.585, 8.879, 15.652], [6.778, 9.834, 17.872], [0.162, 0.867, 17.825], [4.368, 7.541, 13.926], [2.158, 7.112, 12.898], [5.655, 2.675, 19.865], [4.272, 2.447, 15.233], [6.086, 9.212, 13.144], [7.28, 8.226, 14.671], [2.894, 6.913, 18.706], [7.397, 5.675, 15.659]]}, "structure_after_r2SCAN": {"cell_angstrom": [10.5, 10.5, 29.0], "elements": "O Si O Si O O O Si Si Si Si O O O O O O O Si O O O O O O O O Si Si O O O Si Si Si Si O O O O O Si O Si Si O O Si O O O Si Si Si O O Si O O O O O O O O O O Si Si O O Si O O O O Hf O Hf O Hf O O O O O O O Hf O O O O Hf O Hf Hf Hf Hf Hf O O O O O O O O Hf Hf O O O O O O O O Hf Hf O O Hf O Hf O O Hf O Hf O Hf O O Hf O Hf O Hf Hf O Hf O O In In O O O O O O In Lu In O O In O O In O O Lu", "tags": "11100011011101111000110011011101001011001111000111100000000100000100000112211211111112122112122122112222121111211122211212222222211211212212112211111111111111111111", "positions_angstrom": [[5.368, 3.212, 12.162], [3.137, 5.267, 17.895], [6.157, 2.63, 9.714], [8.991, 2.382, 6.515], [5.299, 9.043, 7.414], [9.316, 6.219, 5.429], [1.779, 0.325, 10.601], [8.563, 0.951, 11.774], [4.609, 7.704, 7.997], [4.884, 6.0, 13.355], [4.91, 3.14, 10.64], [4.4, 10.155, 12.358], [9.418, 9.768, 7.776], [8.712, 2.423, 12.47], [6.988, 5.764, 9.964], [5.151, 6.16, 11.787], [4.282, 4.566, 10.051], [3.86, 3.095, 8.302], [1.38, 1.75, 6.874], [6.755, 5.609, 5.422], [0.189, 4.137, 11.783], [4.829, 7.521, 9.588], [10.026, 8.776, 5.428], [5.055, 3.831, 6.163], [3.442, 5.229, 13.505], [8.44, 1.244, 10.186], [8.08, 2.36, 7.869], [6.001, 6.937, 10.637], [0.621, 5.094, 10.578], [10.106, 1.729, 14.946], [10.437, 7.407, 7.627], [7.313, 0.349, 12.51], [5.292, 5.45, 6.095], [2.692, 6.386, 6.446], [2.793, 1.105, 9.546], [8.342, 5.941, 9.055], [9.519, 6.749, 15.105], [9.736, 5.501, 9.765], [0.071, 2.704, 6.787], [8.96, 0.892, 5.81], [1.732, 4.304, 9.654], [8.814, 8.254, 15.353], [1.329, 6.446, 11.121], [0.589, 9.725, 11.098], [9.948, 10.167, 6.278], [8.339, 5.241, 7.614], [8.464, 3.611, 5.596], [7.327, 1.669, 9.119], [9.999, 0.13, 11.882], [1.579, 9.077, 12.211], [3.59, 2.042, 10.642], [4.161, 2.634, 6.78], [5.199, 0.071, 7.929], [8.218, 5.172, 5.995], [0.951, 0.298, 6.276], [2.693, 2.35, 6.108], [10.4, 7.28, 5.996], [2.547, 5.174, 7.539], [3.906, 0.121, 8.907], [10.448, 8.811, 9.953], [8.208, 7.57, 8.896], [5.4, 6.366, 7.462], [3.919, 6.022, 5.412], [6.625, 0.3, 8.637], [1.715, 1.569, 8.437], [2.7, 5.191, 16.312], [4.995, 1.237, 6.803], [9.597, 8.398, 8.626], [3.162, 4.442, 8.867], [3.12, 7.67, 7.34], [1.366, 6.71, 5.594], [5.492, 1.25, 15.567], [2.046, 2.229, 16.037], [2.164, 9.672, 23.3], [2.165, 6.174, 23.305], [8.525, 9.422, 19.096], [0.843, 0.271, 15.656], [2.162, 2.671, 23.301], [4.681, 0.965, 19.163], [3.402, 9.445, 19.199], [1.51, 2.542, 17.888], [5.283, 8.445, 17.192], [2.431, 10.352, 14.455], [4.585, 4.614, 18.011], [3.007, 1.799, 18.853], [4.569, 4.424, 21.291], [5.344, 10.266, 14.926], [9.818, 4.43, 21.29], [3.314, 7.923, 22.876], [5.909, 9.736, 19.568], [0.556, 9.625, 19.618], [9.822, 7.922, 21.291], [9.892, 9.437, 15.318], [3.311, 0.922, 22.873], [7.089, 0.925, 21.488], [10.225, 4.62, 19.169], [0.728, 9.672, 21.771], [5.979, 6.174, 21.775], [4.835, 8.001, 19.092], [1.764, 8.487, 18.508], [9.815, 0.928, 21.288], [1.844, 4.424, 21.486], [9.855, 9.676, 23.239], [9.853, 2.676, 23.241], [6.054, 5.196, 14.137], [9.856, 6.174, 23.247], [6.763, 8.13, 11.349], [0.919, 4.548, 14.567], [2.765, 0.454, 12.614], [0.885, 6.227, 15.763], [7.093, 4.425, 21.485], [0.505, 6.37, 19.721], [10.669, 2.589, 19.602], [5.923, 6.325, 19.604], [4.565, 0.923, 21.291], [7.416, 6.173, 23.304], [4.606, 9.675, 23.249], [1.944, 7.482, 14.744], [2.837, 3.53, 14.67], [8.56, 0.924, 22.873], [5.408, 0.923, 17.198], [4.606, 6.171, 23.244], [8.565, 7.923, 22.875], [1.848, 7.923, 21.485], [3.311, 4.421, 22.875], [7.412, 2.676, 23.302], [7.096, 7.922, 21.487], [5.975, 2.675, 21.775], [7.414, 9.672, 23.301], [9.656, 0.603, 19.166], [8.14, 8.031, 16.858], [5.976, 9.673, 21.776], [8.438, 5.514, 19.019], [8.219, 1.146, 17.811], [0.726, 2.674, 21.772], [7.204, 4.273, 17.02], [8.563, 4.424, 22.874], [1.84, 0.923, 21.484], [10.364, 3.211, 13.491], [0.728, 6.175, 21.775], [1.928, 2.374, 13.283], [6.384, 4.488, 18.823], [4.571, 7.929, 21.294], [4.602, 2.673, 23.243], [8.638, 2.643, 16.337], [9.218, 7.514, 19.065], [8.594, 4.05, 14.511], [1.929, 4.452, 18.617], [0.433, 7.256, 17.418], [6.964, 1.868, 15.192], [2.095, 9.4, 16.818], [10.205, 3.829, 17.287], [6.914, 3.078, 13.46], [3.785, 8.857, 15.495], [7.033, 9.773, 17.585], [0.38, 0.853, 17.58], [4.591, 7.541, 13.879], [2.244, 7.06, 12.766], [5.93, 2.621, 19.593], [4.486, 2.38, 14.951], [6.201, 9.206, 13.028], [7.54, 8.161, 14.37], [3.171, 6.845, 18.414], [7.603, 5.707, 15.467]]}, "run_times": ["melt and quench of 2 cells with the learned potential PET-MAD, 64 runs (164 atoms): 2,206 to 5,253 s each on 4 vCPUs (AMD EPYC, Intel Xeon).", "r²SCAN relaxation, 128 runs (164 atoms): 121 to 874 s each on 16 vCPUs (AMD EPYC, Intel Xeon).", "HSE06 single point, 4 runs (164 atoms): 380 to 559 s each on 16 vCPUs (AMD EPYC)."]}